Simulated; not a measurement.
{"formula": "Rh4CuGa5", "space_group": "P4/mmm", "property": "orbital make-up of the electronic states", "method": {"name": "r²SCAN, with Löwdin's projections of the states", "program": "our DFT code", "known_error": "In our tests on 61 crystals, our DFT code and VASP agreed within 0.05 eV on a centre and 1 point on a share nine times in ten, but another choice of orbitals often changes a share by 10 to 60% of itself, and typically moves a centre by 0.1 eV, or by 0.3 for an early metal's d and 0.7 for a metal's p."}, "notes": ["Our DFT code projects the states on free atoms' orbitals, made orthogonal by Löwdin's method, and our own script averages over energy, so counts and shares are approximate.", "A shell's centre is the mean energy of the middle 80% of its filled states, over all its element's atoms, and its marks are the means around their 10% and 90% points. Its count includes its share of the bonds, so a formally empty shell has one too.", "Energies are from the Fermi level, and states are counted down to −12 eV, or −17 for Ga 4s and Ga 4p. A shell may have gaps between its marks, so its centre is a mean and needn't be a level. Weight in a distant band can pull a mark far out, and the centre too.", "Densities of states are of both spins, and are converged to about 5%, except beside narrow peaks and in dips. Those at the Fermi level are averaged over about 0.1 eV, so beside a steep edge they take in its tail.", "The rest of the states lies in shells that aren't named, such as most elements' outer s, or in no orbital, as between the atoms. Most metals' empty p shells aren't projected on, so their neighbours' counts and shares take in part of that weight."], "values": {"filled_shells": {"Rh 4d": {"electrons_per_atom": 8.4, "centre_eV": -3.17, "lower_mark_eV": -5.7, "upper_mark_eV": -1.5}, "Cu 3d": {"electrons_per_atom": 9.7, "centre_eV": -3.9, "lower_mark_eV": -5.1, "upper_mark_eV": -2.8}, "Ga 4s": {"electrons_per_atom": 1.0, "centre_eV": -8.1, "lower_mark_eV": -10.5, "upper_mark_eV": -3.8}, "Ga 4p": {"electrons_per_atom": 2.1, "centre_eV": -4.84, "lower_mark_eV": -9.0, "upper_mark_eV": -1.5}}, "states_at_the_fermi_level_per_eV_per_atom": 0.26, "mean_states_per_eV_per_atom_in_ranges_from_the_fermi_level": {"−1.5 to 0 eV": 0.29, "−0.3 to 0 eV": 0.25, "0 to 0.3 eV": 0.33, "0 to 1.5 eV": 0.39}, "shares_at_the_fermi_level_percent": {"Rh 4d": 56, "Ga 4p": 25, "Ga 4s": 10, "Cu 3d": 3, "the rest": 6}, "states_at_the_fermi_level_per_eV_per_atom_of_its_element": {"Rh 4d": 0.36, "Cu 3d": 0.072, "Ga 4s": 0.054, "Ga 4p": 0.13}}, "structure": {"cell": {"a": 2.998, "c": 14.982}, "sites": [["Rh", "2g", 0, 0, 0.1975], ["Rh", "2g", 0, 0, 0.3997], ["Cu", "1a", 0, 0, 0], ["Ga", "1d", 0.5, 0.5, 0.5], ["Ga", "2h", 0.5, 0.5, 0.0965], ["Ga", "2h", 0.5, 0.5, 0.2979]], "relaxed_in": "r²SCAN", "starting_structure": "a calculated one from the Alexandria database"}, "ground_state": {"method": "r²SCAN", "program": "our DFT code", "energy_above_hull_meV_per_atom": 40, "magnetic_order": "none"}, "notes_on_the_results": {"notes": ["Within 1.5 eV of the Fermi level the density of states, per eV and atom and averaged over about 0.1 eV, is highest (0.61) at +0.40 eV. It stays above half of that from +0.12 to +0.97 eV. Within 1.5 eV of the Fermi level it is lowest (0.24) at −0.25 eV."]}, "run_times": {"this_property": ["Our DFT code, r²SCAN single point with density of states (10 atoms, 432 k-points, 2,420-point k-mesh for the density of states): 18 s on 16 vCPUs (AMD EPYC)."]}}